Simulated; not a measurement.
{"formula": "K2CrO4", "space_group": "Pnma", "property": "the electronic and static permittivities, Born charges and optical vibrations at Γ", "method": {"name": "the dielectric response, starting from the crystal as relaxed in r²SCAN+D4", "program": "our DFT code", "run_in": "r²SCAN+D4", "as_run": ["Our DFT code calculated the response to a field by perturbation theory in r²SCAN, and the vibrations at Γ from displacements in r²SCAN+D4, for the relaxed crystal."], "by_quantity": ["birefringence: r²SCAN, of the electrons alone, at long wavelengths; in size", "electronic permittivity: r²SCAN", "refractive index: r²SCAN, of the electrons alone, at long wavelengths"], "in_general": "Perturbation theory gives the electronic permittivity and, except in most magnets, the Born charges. Where it can't take the ground state's functional, another stands in. Harmonic vibrations give the ions' part. Against measurements, r²SCAN's electronic permittivity was typically 5% off (HSE06's 2%), at worst 31% high or 66% low, and the top frequency 3%. Across 120 crystals, r²SCAN's static permittivity was typically 4% off below 20, and 21% above. Our DFT code gives the electrons' response and force constants. A repeat uses VASP. Our own scripts take slopes where runs give only forces or Berry phases, impose symmetry and sum rules, find the modes, and apply Gonze and Lee's formulas."}, "notes": ["Our DFT code calculated the response to a field by perturbation theory in r²SCAN, and the vibrations at Γ from displacements in r²SCAN+D4, for the relaxed crystal."], "values": {"electronic_permittivity": "2.72 (in r²SCAN)", "static_permittivity": 6.9, "refractive_index": "1.65 (in r²SCAN)", "birefringence": "0.018 (in r²SCAN)", "lowest_optical_vibration_at_Γ_in_cm⁻¹": 33, "highest_vibration_at_Γ_without_the_longitudinal_shift_in_cm⁻¹": 980, "highest_vibration_at_Γ_with_the_longitudinal_shift_in_cm⁻¹": 993}, "structure": {"cell": {"a": 7.608, "b": 5.817, "c": 10.301}, "sites": [["K", "4c", 0.0148, 0.25, 0.1977], ["K", "4c", 0.3367, 0.25, 0.9134], ["Cr", "4c", 0.2705, 0.25, 0.5774], ["O", "4c", 0.2021, 0.25, 0.4259], ["O", "4c", 0.4854, 0.25, 0.5831], ["O", "8d", 0.1934, 0.0201, 0.6498]], "relaxed_in": "r²SCAN+D4", "starting_structure": "a measured one from the Crystallography Open Database"}, "notes_on_the_results": {"notes": ["Electronic permittivity ε∞, with the ions held: 2.74 along a, 2.73 along b and 2.69 along c, with a mean of 2.72. Well below the gap and above the vibrations, the mean gives a refractive index of 1.650, and the birefringence is 0.018.", "Born charges in e, as means over directions: K1 +1.30, K2 +1.20 (principal values +1.07, +1.16 and +1.37), Cr +2.76, O1 −1.33 (principal values −2.51, −0.75 and −0.73), O2 −1.28 (principal values −2.61, −0.64 and −0.60), O3 −1.33 (principal values −2.57, −0.73 and −0.68).", "Static permittivity, with the ions free and the cell held: 5.46 along a, 8.20 along b and 7.07 along c, with a mean of 6.91. Of the 4.19 that the ions add to the mean, 0.70 comes from the vibration at 116 cm⁻¹ (kinetic energy 71% K and 21% O), 0.63 from that at 98 cm⁻¹ (77% K and 14% O) and 0.52 from that at 60 cm⁻¹ (91% O). The polar vibrations' mean frequency, weighted by what each adds and taken over inverse squares, is 105 cm⁻¹.", "Optical vibrations at Γ, without the longitudinal shift, run from 33 to 980 cm⁻¹, and number 81. The lowest one's kinetic energy is 56% O, 28% K and 16% Cr, and the highest one's 69% O and 31% Cr. With the field that a long polar wave brings, the highest frequency in any direction is 993 cm⁻¹."]}, "run_times": {"this_calculation": ["Our DFT code, r²SCAN+D4 finite-difference Γ-point phonons with their ground state (28 atoms, 24 k-points): 16 min on 16 vCPUs (AMD EPYC).", "Our DFT code, r²SCAN DFPT permittivity and Born charges with their ground state (28 atoms, 24 k-points): 5.0 min on 16 vCPUs (AMD EPYC).", "Together these used 5.7 vCPU-hours."]}}